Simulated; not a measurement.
{"formula": "Ca2Mg2GeSi", "space_group": "P4mm", "property": "point defect", "of": {"defect": "Ge on Si's site"}, "method": {"name": "r²SCAN supercell at one k-point, searched from several starting structures in PBEsol, corrected for its size, and set against HSE06's band edges", "program": "VASP 6.6.1, with our DFT code for the band edges and the permittivity, and pydefect 0.10.1 for the correction"}, "notes": ["Charges from +2 to −2 were calculated, in a supercell of 48 atoms whose images lie 11.4 Å apart. There, at one mean-value k-point, away from Γ, VASP relaxed 15 defect structures with PBEsol, and then, with r²SCAN, the best at each charge that the defect held. A relaxation stops, often at its first step in the second functional, once it is predicted to gain under 4 meV more in the first or 8 meV in the second, and that gain is counted. One that runs out of steps may have up to 50 meV left. The size correction (after Kumagai and Oba) uses a static permittivity of 23 to 27 by axis, from our DFT code's perturbation theory with r²SCAN. That functional gives this crystal a direct gap of only 0.32 eV, so the permittivity is a rough one, from a coarse k-mesh that avoids the points of high symmetry.", "An electron that might trap itself beside it wasn't sought. Only the nearest neighbours are listed, so longer bonds may be left out."], "caution": "The crystal's structure or ground state is in some doubt; see the notes after the results.", "values": {"host_band_gap_eV": 0.5, "stable_charges": [0], "transition_levels": [], "formation_energy_with_fermi_level_at_valence_band_top_eV": {"0": 0.09}, "formation_energy_with_fermi_level_in_mid_gap_eV": 0.09, "growth_for_these_energies": {"favours_the_defect": "most", "chemical_potentials_from_elements_at_0_K_eV": {"Ge": -0.5, "Si": -0.03}, "in_equilibrium_with": ["the phases into which the crystal would decompose, in its place", "solid CaMgGe from the Materials Project", "solid CaMgSi from the Materials Project"]}}, "structure": {"cell": {"a": 4.391, "c": 7.295}, "sites": [["Ca", "1a", 0, 0, 0], ["Ca", "1b", 0.5, 0.5, 0.3086], ["Mg", "2c", 0.5, 0, 0.6554], ["Ge", "1a", 0, 0, 0.4214], ["Si", "1b", 0.5, 0.5, 0.8853]], "relaxed_in": "r²SCAN", "starting_structure": "a calculated one from the Open Quantum Materials Database"}, "ground_state": {"method": "r²SCAN", "program": "our DFT code", "energy_above_hull_meV_per_atom": 24, "magnetic_order": "none"}, "notes_on_the_results": {"notes": ["Aligned by the mean electrostatic potential, HSE06's valence-band top lies 0.16 eV below r²SCAN's, and its conduction-band bottom 0.06 eV above r²SCAN's, whose gap is 0.28 eV with the supercell's settings. Unless it is said below, a deep level stays put while those edges move, so its depth changes by that edge's shift.", "The defect is neutral at every Fermi level, with no level in the gap.", "At a charge of 0, it has 4 Mg at 2.79 Å and 5 Ca at 3.08 to 3.22 Å, where Si had 4 Mg at 2.76 Å and 5 Ca at 3.09 to 3.22 Å.", "These energies put the crystal 24 meV per atom above its competing phases of other formulas, which is within the functional's error, so it is taken as level with them, which narrows the chemical potentials' range or fixes them.", "The remaining notes are on the crystal's structure and ground state.", "In r²SCAN, a gap as narrow as this crystal's is often half the real one, or less."], "on_the_method": {"known_error": "This sort of defect wasn't checked systematically, but donors' levels deeper than 0.1 eV were 0.4 eV from measured ones on average, and anion vacancies' 0.6 eV; formation energies were 0.5 eV off for Schottky and Frenkel pairs, nearly all in halides, and a like calculation of neutral oxygen vacancies was 0.8 eV off."}}, "run_times": {"this_property": ["Our DFT code, r²SCAN single point (6 atoms, 64 k-points): 7 s on 4 vCPUs (Intel Xeon).", "Our DFT code, HSE06 single point with band energies, 6 runs (6 atoms, 108 k-points): from 31 s (bands at 4 k-points) to 97 s (bands at 6 k-points) on 16 vCPUs, summing to 6.1 min.", "Our DFT code, r²SCAN single point with band energies (6 atoms, 128 k-points, bands at 4 k-points): 9 s on 4 vCPUs (Intel Xeon).", "Our DFT code, r²SCAN DFPT permittivity and Born charges with their ground state (6 atoms, 75 k-points): 3.2 min on 4 vCPUs (Intel Xeon).", "Our DFT code, r²SCAN DFPT Γ-point phonons with their ground state (6 atoms, 75 k-points): 10 min on 4 vCPUs (Intel Xeon).", "pydefect, finite-size charge corrections, 12 runs: 2 to 3 s each on 4 vCPUs, summing to 26 s.", "Its runs, timed or not, include those on the perfect crystal, and any on an element, but not those behind its hull of competing phases."]}}